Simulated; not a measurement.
{"formula": "Bi3O2(AsO4)2", "space_group": "P-1", "property": "orbital make-up of the electronic states", "method": {"name": "r²SCAN, with Löwdin's projections of the states", "program": "our DFT code", "known_error": "In our tests on 61 crystals, our DFT code and VASP agreed within 0.05 eV on a centre and 1 point on a share nine times in ten, but another choice of orbitals often changes a share by 10 to 60% of itself, and typically moves a centre by 0.1 eV, or by 0.3 for an early metal's d and 0.7 for a metal's p."}, "notes": ["Our DFT code projects the states on free atoms' orbitals, made orthogonal by Löwdin's method, and our own script averages over energy, so counts and shares are approximate.", "A shell's centre is the mean energy of the middle 80% of its filled states, over all its element's atoms, and its marks are the means around their 10% and 90% points. Its count includes its share of the bonds, so a formally empty shell has one too.", "What a shell has below the lowest energy that is counted, as in the 2s bands of N, O and F, is left out, so its count can be short.", "Energies are from the valence-band top, and states are counted down to −12 eV, or −17 for Bi 6s and As 4s. A shell may have gaps between its marks, so its centre is a mean and needn't be a level. Weight in a distant band can pull a mark far out, and the centre too.", "The shares of the highest filled and the lowest empty state are means over any states that are degenerate with them. Those within 0.3 eV can differ, since a flatter band nearby can outweigh that state.", "The rest of the states lies in shells that aren't named, such as most elements' outer s, or in no orbital, as between the atoms.", "These states are calculated without spin–orbit coupling, which would split Bi 6p.", "The remaining notes are on the crystal's structure and ground state.", "Where the moments lie on non-metals, the gap in r²SCAN can be far narrower than a hybrid functional's.", "r²SCAN can choose the wrong magnetic order, or give one to a crystal that really has none."], "structure": {"cell": {"a": 7.031, "b": 7.247, "c": 9.486, "alpha": 110.26, "beta": 107.13, "gamma": 91.92}, "sites": [["Bi", "2i", 0.1989, 0.3307, 0.4255], ["Bi", "2i", 0.2225, 0.0848, 0.9689], ["Bi", "2i", 0.2725, 0.7496, 0.2], ["As", "2i", 0.2297, 0.4823, 0.8057], ["As", "2i", 0.3089, 0.8718, 0.5924], ["O", "2i", 0.0494, 0.4729, 0.6356], ["O", "2i", 0.1018, 0.9761, 0.1313], ["O", "2i", 0.1167, 0.8788, 0.6648], ["O", "2i", 0.1282, 0.3491, 0.8888], ["O", "2i", 0.1804, 0.3166, 0.1785], ["O", "2i", 0.2697, 0.9652, 0.4473], ["O", "2i", 0.3135, 0.7128, 0.9479], ["O", "2i", 0.3787, 0.6462, 0.5186], ["O", "2i", 0.4093, 0.3821, 0.7344], ["O", "2i", 0.5034, 0.0059, 0.7593]], "relaxed_in": "r²SCAN", "starting_structure": "a calculated one from the Materials Project"}, "values": {"filled_shells": {"Bi 6s": {"electrons_per_atom": 1.8, "centre_eV": -7.82, "lower_mark_eV": -10.1, "upper_mark_eV": -0.8}, "Bi 6p": {"electrons_per_atom": 1.2, "centre_eV": -3.58, "lower_mark_eV": -6.1, "upper_mark_eV": -1.2}, "As 4s": {"electrons_per_atom": 0.5, "centre_eV": -8.45, "lower_mark_eV": -10.1, "upper_mark_eV": -6.6}, "As 4p": {"electrons_per_atom": 1.2, "centre_eV": -4.77, "lower_mark_eV": -5.8, "upper_mark_eV": -2.8}, "O 2p": {"electrons_per_atom": 4.9, "centre_eV": -2.5, "lower_mark_eV": -6.1, "upper_mark_eV": -0.7}}, "shares_within_0.3_eV_of_the_valence_band_top_percent": {"O 2p": 80, "Bi 6s": 14, "Bi 6p": 4, "the rest": 2}, "shares_within_0.3_eV_of_the_conduction_band_bottom_percent": {"O 2p": 89, "Bi 6p": 5, "Bi 6s": 3, "the rest": 4}, "shares_of_the_highest_filled_state_percent": {"O 2p": 81, "Bi 6s": 14, "Bi 6p": 2, "As 4p": 1, "the rest": 2}, "shares_of_the_lowest_empty_state_percent": {"O 2p": 88, "Bi 6p": 5, "Bi 6s": 3, "the rest": 4}}, "ground_state": {"method": "r²SCAN", "program": "our DFT code", "energy_above_hull_meV_per_atom": 61, "magnetic_order": "antiferromagnetic"}, "run_times": {"this_property": ["Our DFT code, r²SCAN single point with density of states (60 atoms, 36 k-points, 315-point k-mesh for the density of states, spin-polarised): 10 min on 16 vCPUs (AMD EPYC)."]}}